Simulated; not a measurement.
{"formula": "Li4CrF6", "space_group": "P2_1/c", "property": "refractive index and optical absorption", "method": {"name": "r²SCAN+U by independent particles, moved to HSE06's gap, without excitons, local fields, phonons or spin–orbit coupling", "program": "dft", "known_error": "We have no test on magnets, and in our tests on 54 other crystals with direct gaps over 1.2 eV, it missed the refractive index measured below the gap by 3% on average."}, "notes": ["In a magnet one shift for all transitions is crude, and those within an ion's own shell, which colour many such crystals, are missing.", "The onsets share the error of HSE06's gap. In our tests on 44 magnetic insulators of 3d metals, HSE06 missed the measured gap, mostly an edge of absorption, by 0.7 eV on average, and was usually too wide.", "Coordinates of k are in the reciprocal axes of the conventional cell.", "The remaining notes are on the crystal's structure and ground state.", "In our tests on five chlorides and bromides, the gap in r²SCAN with a U was up to 1.5 eV too narrow. We have tested no fluoride, whose gap may be several eV too narrow.", "r²SCAN+U can choose the wrong magnetic order, or give one to a crystal that really has none."], "caution": "Some of these results are doubtful; see the notes after them.", "structure": {"cell": {"a": 4.867, "b": 4.861, "c": 10, "beta": 115.65}, "sites": [["Li", "4e", 0.2784, 0.0463, 0.7909], ["Li", "4e", 0.3833, 0.5419, 0.8575], ["Cr", "2a", 0, 0, 0], ["F", "4e", 0.0298, 0.7123, 0.3358], ["F", "4e", 0.3108, 0.2477, 0.4814], ["F", "4e", 0.3926, 0.7656, 0.6961]], "relaxed_in": "r²SCAN+U (U = 1 eV on Cr)", "starting_structure": "a calculated one from the Materials Project"}, "values": {"refractive_index_at_long_wavelengths": 1.42, "electronic_permittivity": 2.02, "refractive_index_at_589_nm": 1.43, "birefringence_at_long_wavelengths": 0.01, "birefringence_at_589_nm": 0.01, "abbe_number": 99, "onset_of_direct_absorption_at_1_per_μm_eV": 6.46, "onset_above_band_gap_eV": 1.91, "onset_of_direct_absorption_at_10_per_μm_eV": 9.33, "direct_absorption_at_589_nm_per_μm": 0, "efficiency_of_an_ideal_solar_cell_0.5_μm_thick_by_direct_absorption_percent": 0.0}, "ground_state": {"method": "r²SCAN+U", "program": "dft", "energy_above_hull_meV_per_atom": 67, "magnetic_order": "antiferromagnetic", "kind_of_order_is_decided_in_this_method": false}, "notes_on_the_results": {"notes": ["Every transition is moved up by 2.06 eV, which makes the least direct gap 4.59 eV, as in HSE06. The band gap in HSE06 is 4.55 eV, and without phonons nothing is absorbed between the two.", "The transition across r²SCAN+U's least direct gap, at a point near k = (0.2, 0.25, −0.15), is forbidden or nearly so: its Kane energy 2|p|²/m is under 0.01 eV. No transition at that point up to 3.0 eV higher has a mean Kane energy of 1 eV.", "Direct absorption that is under 1 per μm, but can still matter in a thick piece, begins at the least direct gap of 4.59 eV.", "Some polarisation reaches 1 per μm at 4.59 eV, but from 4.67 to 6.25 eV none does, and only at 9.22 eV do they all. The first polarisation lies at 7° from a and the last at 29° from c, 43° apart. In between, the strongest absorption falls back to 0.00 per μm, at 4.85 eV.", "Up to 12 eV, the mean ε₂, smoothed by 0.1 eV, has a peak of 0.89 at 10.2 eV.", "A weaker band lies below the main absorption, and the onset at 1 per μm may be either's.", "The remaining notes are on the crystal's structure and ground state.", "The crystal's relaxation moved far from the starting structure.", "The lowest calculated mixture of competing phases rests on the fitted energy of Cr, with which that metal's compounds are usually off by 0.1 eV for each of its atoms, and seldom by over 0.3. Alloys and other metal-rich compounds of Cr are left out in r²SCAN+U, and one of them might lower the mixture.", "The magnetic order is undecided, since the lowest states are too close to rank with confidence.", "The gap depends on the order: in r²SCAN+U and on the same k-points, another state, with a net moment of 4.0 μB per formula unit, has a gap that is 0.06 eV narrower."]}, "run_times": {"this_property": ["HSE06 single point with band energies (22 atoms, 36 k-points, bands at 6 k-points, spin-polarised): 57 s on 16 vCPUs (Intel Xeon).", "r²SCAN+U single point with independent-particle optics (22 atoms, 180 k-points, 90-point k-mesh for the optics, 131 bands, k·p interpolation between the k-points, spin-polarised): 62 s on 16 vCPUs (Intel Xeon).", "r²SCAN+U single point with independent-particle optics (22 atoms, 180 k-points, 1 k-point for the optics, 42 empty bands, spin-polarised): 73 s on 16 vCPUs (Intel Xeon).", "Together these used 51 vCPU-minutes."]}}